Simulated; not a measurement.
{"title": "SiHCl(g) → SiHCl*, at two neighbouring rebonded atoms at a step's foot (bare Si and bare Si) on otherwise H-covered Si(001)-2×1 with rebonded SB steps", "sort": "addition to dangling bonds", "process": "epitaxy on Si from the vapour, or its doping, pretreatment or contamination", "equation": "SiHCl(g) → SiHCl*", "surface": "H-covered Si(001)-2×1 with rebonded SB steps: a strip of the top layer, three dimers long, that repeats every eight surface spacings. The steps cross its dimer rows, and the lower terrace's first atoms are bonded to their edges. Each dangling bond bears H, except at the reacting site. The site is two neighbouring rebonded atoms at a step's foot (Si and Si), which are bare. What it costs to uncover a site isn't counted. In the equation, * marks a group on the surface.", "molecules": ["chlorosilylene"], "series": [{"series": "addition to dangling bonds, as the face changes (reaction: SiHCl(g) → SiHCl*; crystal: Si; cover of the other sites: H)", "what_changes": "the face", "here": "(001)-2×1 with rebonded SB steps, at two neighbouring rebonded atoms at a step's foot (bare Si and bare Si)"}, {"series": "addition to dangling bonds, as the reaction changes (crystal: Si; face: (001)-2×1 with rebonded SB steps; cover of the other sites: H; at two neighbouring rebonded atoms at a step's foot (bare Si and bare Si))", "what_changes": "the reaction", "here": "SiHCl(g) → SiHCl*"}, {"series": "addition to dangling bonds, as the cover of the other sites changes (reaction: SiHCl(g) → SiHCl*; crystal: Si; face: (001)-2×1 with rebonded SB steps; at two neighbouring rebonded atoms at a step's foot (bare Si and bare Si))", "what_changes": "the cover of the other sites", "here": "H"}, {"series": "addition to dangling bonds, as the site changes (reaction: SiHCl(g) → SiHCl*; crystal: Si; face: (001)-2×1 with rebonded SB steps; cover of the other sites: H)", "what_changes": "the site", "here": "at two neighbouring rebonded atoms at a step's foot (bare Si and bare Si)"}], "method": {"slab": "The slab has 7 atomic layers, and was built at the bulk's r²SCAN+rVV10 lattice constants. Its lowest two layers are held, as is the underside's ending of H. The top's reconstruction and cover were chosen, and weren't tested against others. For this record DFT relaxed all but the 128 held atoms of the slab's 294 (Si₂₀₄H₉₀), in a periodic cell of 15.37 by 30.75 Å at 90° (4.73 nm²) that is 25 Å high.", "dft": "Plane-wave PAW DFT in our DFT code, with a cutoff of 510 eV (around which the plane waves fade out), the single k-point (0.25, 0.25), Gaussian smearing of 0.02 eV and a dipole correction. Each gas is one molecule in a box, at the same cutoff. Structures were converged on r²SCAN+rVV10's own forces, to 0.03 eV/Å unless a doubt says otherwise, by our optimiser, in which a learned potential only chooses the next point. Each energy is then a single point with a search for lower electronic states, magnetic ones included. The values in HSE06-D3(BJ), rev-vdW-DF2 and RPBE are such single points on r²SCAN+rVV10's structures, and not those methods' own minima or saddles. RPBE has no dispersion term, so can put a state that dispersion binds, as it does a large adsorbed molecule, far too high.", "search": "Paths were searched with the potential PET-MAD (PET-MAD-S 1.6, learned from r²SCAN without spin), with D3(BJ) added. From 1 choice of reacting atoms it relaxed 110 poses with the bonds half made, tried to climb from 7 of them to saddles, and drove the bonds from 10 other starts, and found 13 paths, repeats included. One of the lowest paths was then tried in DFT. A lower path, or another reaction altogether, may exist. Any barrier between the gas and the path's start wasn't searched for in DFT.", "zero_point_terms": "They are harmonic, from the vibrations of 10 atoms at and around the reacting bonds, with all the others held. Each is for r²SCAN+rVV10's own states, and needn't suit a method whose value is between others."}, "known_errors": ["This sort of step missed our check against measurements. Against the measured activation energy of acetylene's sticking on Si(001), with zero-point terms added and the lowest of our mechanisms, r²SCAN+rVV10 was 0.50 eV too low (311% of its size). On the same structures the error was 0.48 eV (302%) in HSE06-D3(BJ), 0.41 eV (255%) in rev-vdW-DF2, 0.01 eV (6%) in RPBE. An apparent activation energy of sticking is only a rough measure of the saddle's energy from the gas.", "In 94 random steps of this kind, a second search with two to four times the tries found a path more than 0.1 eV lower, or one with no barrier, in 6, where barriers averaged 1.0 eV. Six slower ones hadn't ended, and neither search can find a mechanism that wasn't among its routes.", "On our structures, mostly of non-metals, VASP's single points repeated 133 of r²SCAN+rVV10's barriers to 0.008 eV on average (1% of their mean size), and 159 reaction energies to 0.012 eV (1%). A finer k-mesh moved such values by under 0.01 eV on average (under 1%), and by 0.17 eV at most.", "Energies are electronic ones, extrapolated to no smearing, with no zero-point, thermal or entropy terms and no spin–orbit coupling. They hold for this slab and coverage, and the slab's size wasn't varied for this case."], "doubts": ["Some of these results are doubtful; see the notes after them."], "reacting_bonds": {"site_and_mechanism": "the Si atom bridges the two sites", "bonds_to_form": ["Si295–Si23", "Si295–Si24"]}, "outcome": "No barrier was found along this path. DFT followed it downhill to the reacted state. It starts 0.33 eV below the reactants apart, with the gas's nearest atom 3.4 Å from one of the surface's. The gas can also stay whole, as the adsorbed complex, and the barrier from that is unknown.", "values": [{"quantity": "barrier from the path's start to its end", "definition": "No saddle was found, in r²SCAN+rVV10. The other methods didn't test that.", "eV": {"r²SCAN+rVV10": 0.0}}, {"quantity": "adsorption energy, with a bond of the step's already formed", "definition": "The energy of the adsorbed complex less that of the reactants apart. In that state Si23–Si295 formed already, so the step has begun. Only places near the reacting sites were searched.", "eV": {"r²SCAN+rVV10": -2.28, "HSE06-D3(BJ)": -2.32, "rev-vdW-DF2": -1.99, "RPBE": -1.64}, "agreement": "The slab's 3 methods with dispersion agree on the sign, and span 0.33 eV, or 14% of r²SCAN+rVV10's value. RPBE, without dispersion, has the same sign as r²SCAN+rVV10.", "zero_point_term_to_add_eV": {"r²SCAN+rVV10": 0.07}}, {"quantity": "reaction energy", "definition": "The energy of the path's end less that of the reactants apart. It's negative where the step releases energy. The product is the minimum in which this path ends, and may not be the lowest.", "eV": {"r²SCAN+rVV10": -3.76, "HSE06-D3(BJ)": -3.83, "rev-vdW-DF2": -3.55, "RPBE": -3.15}, "agreement": "The slab's 3 methods with dispersion agree on the sign, and span 0.28 eV, or 7% of r²SCAN+rVV10's value. RPBE, without dispersion, has the same sign as r²SCAN+rVV10.", "zero_point_term_to_add_eV": {"r²SCAN+rVV10": 0.1}}], "states": {"about": "All of these are r²SCAN+rVV10's, unless a key names another method. An atom's number is its place in the cell, and a bonded neighbour is any atom within about 1.3 times the sum of the covalent radii, which at a saddle can be a mere contact. Energies count from the surface before the step, with any arriving gas far away. Stiff vibrations are the harmonic ones above 1300 cm⁻¹, of the atoms around the reacting bonds alone. Bader's charges are left out where their basins were doubtful, and on a slab with covalent bonds between like atoms, where their signs can mislead. Löwdin's are on another scale, and are too positive by the electrons that their orbitals miss, as their mean shows. Atoms' moments are Hirshfeld's. A slab's gap and edges are those of the whole thin slab at its k-points, surface states and underside included, so they aren't the material's own. Those points omit Γ, so they can overstate even the slab's gap, and serve only to compare states. Where a molecule has no bound empty level, its LUMO is a state of its box. The dipole is the whole cell's, and is positive where its positive end is on top.", "in_order": [{"state": "the surface before the step", "is": "a minimum", "bonded_neighbours_Å": {"Si23": "Si55 2.37, Si54 2.38, Si27 2.50", "Si24": "Si55 2.37, Si56 2.38, Si28 2.50"}, "loewdin_charges_e": {"Si23": 0.04, "Si24": 0.04, "mean of all atoms": 0.04}, "moments_muB": {"cell": 0.0, "Si24": -0.59, "Si23": 0.59}, "gap_eV": {"r²SCAN+rVV10": 1.2, "HSE06-D3(BJ)": 1.56}, "band_edges_from_the_vacuum_eV": {"r²SCAN+rVV10": {"highest_filled": -5.09, "lowest_empty": -3.89}, "HSE06-D3(BJ)": {"highest_filled": -5.27, "lowest_empty": -3.71}}, "dipole_e_Å": 0.45}, {"state": "the arriving gas", "is": "a molecule of SiHCl", "stiff_vibrations_per_cm": [2000], "bonded_neighbours_Å": {"Si295": "H297 1.53, Cl296 2.08"}, "loewdin_charges_e": {"Si295": 0.46, "mean of all atoms": 0.06}, "homo_lumo_gap_eV": {"r²SCAN+rVV10": 2.43, "HSE06-D3(BJ)": 3.25}}, {"state": "the adsorbed complex", "is": "a minimum off the path, the lowest that was found with the gas whole, which may lie at another site", "energy_eV": -2.28, "lengths_Å": {"Si295–Si23": 2.31, "Si295–Si55": 3.66}, "stiff_vibrations_per_cm": [2161], "bonded_neighbours_Å": {"Si23": "Si295 2.31, Si55 2.39, Si54 2.40, Si27 2.54", "Si55": "Si91 2.34, Si24 2.38, Si23 2.39, Si87 2.45", "Si295": "H297 1.49, Cl296 2.07, Si23 2.31"}, "loewdin_charges_e": {"Si23": 0.02, "Si55": 0.03, "Si295": 0.46, "mean of all atoms": 0.04}, "moments_muB": {"cell": -2.0, "Si295": -0.65, "Si24": -0.6}, "gap_eV": {"r²SCAN+rVV10": 1.19, "HSE06-D3(BJ)": 1.54}, "dipole_e_Å": 0.32}, {"state": "the path's start", "is": "no minimum, but the point from which DFT's free relaxation began, as the potential's search placed it", "energy_eV": -0.33, "lengths_Å": {"Si295–Si23": 4.06, "Si295–Si24": 4.26}}, {"state": "the path's end", "is": "a minimum", "energy_eV": -3.76, "lengths_Å": {"Si295–Si23": 2.39, "Si295–Si24": 2.39}, "stiff_vibrations_per_cm": [2144], "bonded_neighbours_Å": {"Si23": "Si55 2.39, Si295 2.39, Si54 2.46, Si27 2.50", "Si24": "Si55 2.39, Si295 2.39, Si56 2.46, Si28 2.50", "Si295": "H297 1.49, Cl296 2.07, Si23 2.39, Si24 2.39"}, "loewdin_charges_e": {"Si23": 0.02, "Si24": 0.02, "Si295": 0.51, "mean of all atoms": 0.04}, "gap_eV": {"r²SCAN+rVV10": 1.42, "HSE06-D3(BJ)": 1.85}, "dipole_e_Å": 0.27}]}, "structures": {"about": "Positions in Å of the reacting groups and the atoms that hold them, with the vacuum along +z. The slab is periodic in its plane, so two bonded atoms may be printed a cell apart. The minima and saddles are r²SCAN+rVV10's.", "the path's start": "Si23 7.71 10.68 13.72; Si24 11.51 10.66 13.75; Si27 7.74 13.17 13.57; Si28 11.47 13.16 13.57; Si54 5.77 9.88 12.57; Si55 9.61 9.83 12.58; Si56 13.45 9.88 12.57; Si295 9.38 11.43 17.35; Cl296 9.21 13.04 18.66; H297 9.27 10.37 18.44", "the path's end": "Si23 7.88 10.65 13.73; Si24 11.33 10.65 13.73; Si27 7.78 13.14 13.55; Si28 11.44 13.14 13.55; Si54 5.82 9.86 12.66; Si55 9.61 9.88 12.27; Si56 13.40 9.86 12.66; Si295 9.61 9.90 15.21; Cl296 9.61 10.43 17.21; H297 9.61 8.41 15.14"}, "notes_on_the_results": {"doubts": ["The total spin changes between the reactants apart and the adsorbed complex. The crossing between the spin states wasn't calculated, and may lie higher or slow the step.", "The program warned of the electronic state or energy of the adsorbed complex (uncompensated moments)."]}, "run_times": ["relaxations with the learned potential PET-MAD and D3(BJ) (294 atoms): 71 s on 8 vCPUs (AMD EPYC).", "r²SCAN+rVV10 relaxation in our DFT code, with the learned potential PET-MAD choosing the steps, 5 runs (294 atoms): 147 to 1,146 s each on 16 vCPUs (AMD EPYC, Intel Xeon).", "a run of our DFT code that needed more memory, 12 runs (294 to 297 atoms): 165 to 21,156 s each on 16 vCPUs (AMD EPYC, Intel Xeon).", "r²SCAN+rVV10 single point in our DFT code, with a search for lower electronic states, 8 runs (294 to 297 atoms): 301 to 699 s each on 32 vCPUs (AMD EPYC, Intel Xeon).", "search for the step's paths with the learned potential PET-MAD and D3(BJ) (297 atoms): 5,870 s on 16 vCPUs (AMD EPYC).", "r²SCAN+rVV10 relaxation of a molecule in our DFT code, with the learned potential PET-MAD choosing the steps (3 atoms): 22 s on 8 vCPUs (Intel Xeon).", "r²SCAN+rVV10 single point of a molecule in our DFT code, with a search for lower electronic states (3 atoms): 26 s on 8 vCPUs (AMD EPYC).", "r²SCAN+rVV10 search for saddles and their ends in our DFT code, with the learned potential PET-MAD choosing the steps (297 atoms): 2,829 s on 16 vCPUs (AMD EPYC).", "r²SCAN+rVV10 relaxation in our DFT code, with the learned potential PET-MAD choosing the steps (297 atoms): 880 s on 32 vCPUs (AMD EPYC).", "rev-vdW-DF2 single point of a molecule in our DFT code, with a search for lower electronic states (3 atoms): 26 s on 8 vCPUs (AMD EPYC).", "RPBE single point of a molecule in our DFT code, with a search for lower electronic states (3 atoms): 14 s on 8 vCPUs (AMD EPYC).", "HSE06-D3(BJ) single point of a molecule in our DFT code, with a search for lower electronic states (3 atoms): 21 s on 8 vCPUs (AMD EPYC).", "rev-vdW-DF2 single point in our DFT code, with a search for lower electronic states (294 atoms): 193 s on 32 vCPUs (AMD EPYC).", "RPBE single point in our DFT code, with a search for lower electronic states (294 atoms): 296 s on 16 vCPUs (AMD EPYC).", "HSE06-D3(BJ) single point in our DFT code, with a search for lower electronic states (294 atoms): 47 s on one H200.", "rev-vdW-DF2 single points on 2 structures in our DFT code, with a search for lower electronic states (297 atoms): 653 s on 32 vCPUs (AMD EPYC).", "RPBE single points on 2 structures in our DFT code, with a search for lower electronic states (297 atoms): 918 s on 16 vCPUs (AMD EPYC).", "HSE06-D3(BJ) single points on 2 structures in our DFT code, with a search for lower electronic states (297 atoms): 87 s on one H200.", "r²SCAN+rVV10 force constants by finite differences in our DFT code (297 atoms): 5,452 s on 32 vCPUs (AMD EPYC).", "r²SCAN+rVV10 force constants by finite differences in our DFT code, 2 runs (294 to 297 atoms): 3,055 to 4,461 s each on 16 vCPUs (AMD EPYC).", "r²SCAN+rVV10 force constants by finite differences in our DFT code (3 atoms): 46 s on 8 vCPUs (AMD EPYC)."]}